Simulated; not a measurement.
{"formula": "CsSbSe2", "space_group": "P2_1/c", "property": "an insulator's gap by GW with its levels iterated, and r²SCAN's screening held", "method": {"name": "evGW₀, starting from the crystal as relaxed in r²SCAN+rVV10", "program": "VASP 6.6.1; our DFT code", "as_run": ["evGW₀, by VASP on top of our DFT code's G₀W₀, on the structure that r²SCAN+rVV10 relaxed in our DFT code, without spin–orbit coupling or phonons. The levels in G are iterated, while the orbitals and the screening stay r²SCAN's."], "by_quantity": ["band gap, least direct gap: evGW₀"], "in_general": "The quasiparticle levels are put back into the Green's function until they reproduce themselves, while the orbitals and the screening stay r²SCAN's. That suits s and p semiconductors, and fails where r²SCAN's bands are poor. Spin–orbit coupling and phonons are left out. On nine simple solids it missed measured gaps, with phonons' effect removed, by 0.1 eV on average and 0.4 at worst. Our DFT code calculates the first step and VASP the further cycles. Our own scripts extrapolate the first step in plane waves and k-points, add the cycles' change, and interpolate onto denser bands."}, "notes": ["evGW₀, by VASP on top of our DFT code's G₀W₀, on the structure that r²SCAN+rVV10 relaxed in our DFT code, without spin–orbit coupling or phonons. The levels in G are iterated, while the orbitals and the screening stay r²SCAN's.", "Convergence: the first step is our DFT code's, extrapolated in its k-mesh and basis, with a remainder that is fitted to higher cutoffs in small cells. What the cycles add to it is VASP's, on 3 k-points with the screening cut off at 100 eV. The numerical error is about ±0.13 eV, its largest part from interpolating between the mesh's k-points."], "structure": {"cell": {"a": 7.569, "b": 10.193, "c": 7.477, "beta": 102.74}, "sites": [["Cs", "4e", 0.1655, 0.5614, 0.2881], ["Sb", "4e", 0.4096, 0.1692, 0.369], ["Se", "4e", 0.1725, 0.2477, 0.5453], ["Se", "4e", 0.3233, 0.5699, 0.7964]], "relaxed_in": "r²SCAN+rVV10", "starting_structure": "a measured one from the Crystallography Open Database"}, "values": {"band_gap_by_evGW₀_in_eV": 2.5, "least_direct_gap_by_evGW₀_in_eV": 2.74}, "notes_on_the_results": {"notes": ["Band gap by evGW₀: 2.50 eV, indirect, from a point near k = (0.01, 0, 0.37) to the zone-boundary point k = (0.5, 0, 0). The least direct gap is 2.74 eV, at the zone-boundary point k = (0.5, 0, 0). Here k is in the reciprocal axes of the conventional cell.", "Between the two edge states r²SCAN gives a gap of 1.56 eV, one step of GW from it gives 2.36 and evGW₀ gives 2.50.", "One step keeps only the share Z of the correction, 0.75 at the top and 0.78 at the bottom, and iterating the levels restores part of the rest.", "Spin–orbit coupling narrows r²SCAN's gap by 0.02 eV, which isn't included."], "on_the_method": {"caveats": ["The numerical error is about ±0.13 eV, its largest part from interpolating between the mesh's k-points."], "uncertainty_of_the_calculation": {"band gap": "0.13 eV"}}}, "run_times": {"this_calculation": ["Our DFT code, G₀W₀@r²SCAN quasiparticle energies with their ground state, 3 runs (16 atoms): from 48 s (2 k-points, 1,390 bands, 100 eV screening cutoff) to 2.2 min (2 k-points, 1,499 bands, 105 eV screening cutoff) on 4 vCPUs (AMD EPYC), summing to 4.5 min.", "Our DFT code, G₀W₀@r²SCAN quasiparticle energies with their ground state, 2 runs (16 atoms): 72 s (8 k-points, 1,390 bands, 100 eV screening cutoff) and 1.9 min (2 k-points, 2,832 bands, 165 eV screening cutoff) on 16 vCPUs.", "Our DFT code, G₀W₀@r²SCAN quasiparticle energies with their ground state (16 atoms, 2 k-points, 5,481 bands, 260 eV screening cutoff): 3.9 min on 60 vCPUs (AMD EPYC).", "Our DFT code, r²SCAN+rVV10 single point with band energies, 2 runs (16 atoms, 16 k-points): 9 s (bands at 2 k-points) and 9 s (bands at 1 k-point) on 4 vCPUs (AMD EPYC).", "Our DFT code, r²SCAN single point (16 atoms, 16 k-points): 9 s on 4 vCPUs (AMD EPYC).", "Our DFT code, r²SCAN single point (16 atoms, 72 k-points): 17 s on 16 vCPUs (Intel Xeon).", "Our DFT code, r²SCAN single point with band energies, 2 runs (16 atoms, 16 k-points): 11 s (bands at 28 k-points) and 14 s (bands at 71 k-points) on 16 vCPUs (AMD EPYC).", "Our DFT code, r²SCAN single point with band energies (16 atoms, 16 k-points, bands at 1 k-point): 9 s on 4 vCPUs (AMD EPYC).", "Our DFT code, r²SCAN+SOC single point with band energies (16 atoms, 16 k-points, with a search for the band edges over many further k-points): 23 s on 16 vCPUs (AMD EPYC)."]}}